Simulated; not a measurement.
{"property": "binding energies and charge levels of a defect pair", "host": "wurtzite AlN", "formula": "AlN", "space_group": "P6_3mc", "defect": "Ga on a site of Al next to O on a site of N", "symbol": "Ga_Al–O_N", "method": "The defects' values and the gaps are calculated by DFT, and not measured. The main ones are the hybrid HSE06's, with PBE0's and r²SCAN's beside them where those were obtained. The program is the DFT code, a plane-wave PAW code, at 420 eV, with one mean-value k-point in each supercell. In every functional the cell is held at r²SCAN's lattice, and the host's sites and the distances between them are r²SCAN's. At each charge r²SCAN relaxed many starts in the small cell (sites, bonds made or broken, spins and random moves), and the best of those in the main cell. HSE06 then relaxed the best few at the charges that might be stable, with further starts where a carrier might settle on one atom. PBE0, whose gap is wider, relaxed HSE06's lowest states again. Charged cells have Kumagai and Oba's correction (Phys. Rev. B 89, 195205), by our own code, with the static permittivity. Band edges are the perfect crystal's in the same functional, a hybrid's from a coarse mesh plus r²SCAN's change to a fine one, and they aren't shifted to the measured gap. As a check of the size, r²SCAN's lowest structures were relaxed again in the large cell. There is no spin–orbit coupling, dispersion term or vibrational energy. Each run's spin is collinear and fixed. Open shells with no net spin were tried only on dangling bonds in a covalent crystal, or where some moments had turned over by themselves. Holes on separate anions were mostly tried only with parallel spins, so their net spin is undecided.", "known_error": "Against 60 measured levels of pairs, most of them in Si and none a deep one in an oxide, this method's HSE06 missed by 0.09 eV on average and by at most 0.42, so close levels or spins may be in the wrong order, and 14 of the 60 came out metastable or at or beyond a band's edge. Against 18 measured binding energies HSE06 missed by 0.21 eV on average and by at most 0.74, nearly always binding too strongly. Other functionals' values weren't checked against measurements. Levels in wide-gap oxides and nitrides are probably less sure, since they move with the share of exact exchange. The large cell moved about 95% of r²SCAN's levels and bindings by 0.09 eV or less, though it tends to move a layered host's further. Searching 61 defects again, with three times the random moves, found a lower state in HSE06 for 5 of them, by 0.2 to 0.5 eV, and at 7 of 183 stable charges.", "definitions": "The two parts are nearest neighbours of their kinds of site, and an interstitial lies beside its partner or on an atom beside it. A binding energy is the separate parts' energy less the pair's, so it's positive where they attract. At a fixed charge the parts share it in the cheapest way that their counted states allow, which may leave a hole (h⁺) or an electron (e⁻) to the crystal. At a given Fermi level each has its own stable charge, and electrons come and go at that level. A neutral defect is the lowest of its neutral state and its charged ones with their carriers given to the crystal, at the band's edge or self-trapped. Each charge has the lowest sites, shape and spin that were found for it, so a level may join states on unlike sites. Levels are thermodynamic. Stable charges, structures and unlabelled values are HSE06's. A level at or just beyond an edge is of a localised state, and may lie inside the real gap, above all where HSE06's is too narrow. Another functional's values are for the same charges, from its own valence band, and may lie outside its own gap. They're left out where no such state was obtained in it, or its lowest isn't counted. A state isn't counted if a carrier has over 30% of its weight spread on the far half of the atoms, so shallow, hydrogen-like levels are missing, and such a donor or acceptor shows as charged across the gap. Nor is one in which the host breaks down at an extreme charge, by joining its anions with more holes than the parts bring or by further atoms leaving their sites, though most that have a milder charge's shape do count, as do most pairs with v_O at +2. Such states weren't searched in full. A state's energy is its cell's less the perfect cell's, with its electrons exchanged at the valence band's top and no reservoir for its atoms. Its nearest atoms are in Å from its middle. An atom's moment is the spin in its share of the cell, which can be a neighbour's dangling bond's. A small v is a vacancy.", "notes_with_values_in_HSE06_unless_they_name_another_method": [], "band_gap_eV": {"HSE06": 5.6, "PBE0": 6.32, "r2SCAN": 4.88}, "binding_energies": {"at_fixed_charge": [{"reaction": "Ga_Al(0) + O_N(+1) → Ga_Al–O_N(+1)", "binding_eV": {"HSE06": 0.0, "PBE0": 0.0, "r2SCAN": 0.0, "r2SCAN_in_the_large_cell": 0.0}}, {"reaction": "Ga_Al(0) + O_N(-1) → Ga_Al–O_N(-1)", "binding_eV": {"HSE06": 1.16, "PBE0": 1.16, "r2SCAN": 1.26, "r2SCAN_in_the_large_cell": 1.26}}], "by_fermi_level_in_HSE06": [{"fermi_level": "the valence band's top", "reaction": "Ga_Al(0) + O_N(+1) → Ga_Al–O_N(+1)", "binding_eV": {"HSE06": 0.0}}, {"fermi_level": "mid-gap", "reaction": "Ga_Al(0) + O_N(+1) → Ga_Al–O_N(+1)", "binding_eV": {"HSE06": 0.0}}, {"fermi_level": "the conduction band's bottom", "reaction": "Ga_Al(0) + O_N(-1) → Ga_Al–O_N(-1)", "binding_eV": {"HSE06": 1.16}}], "between_neutral_defects_in_HSE06": {"binding_eV": {"HSE06": 0.6}, "with_their_carriers_in_the_crystal": []}, "further_apart_in_r2SCAN": {"charge": 1, "about": "Some pairings beyond nearest neighbours, on the nearest pair's kinds of site, each relaxed once at its spin, with no search. A negative energy means that it's bound more strongly.", "pairings": [{"sites_apart_Å": 3.08, "energy_above_the_nearest_pair_eV": {"r2SCAN": 0.01}}, {"sites_apart_Å": 3.64, "energy_above_the_nearest_pair_eV": {"r2SCAN": 0.0}}, {"sites_apart_Å": 3.64, "energy_above_the_nearest_pair_eV": {"r2SCAN": 0.01}}, {"sites_apart_Å": 4.37, "energy_above_the_nearest_pair_eV": {"r2SCAN": -0.02}}]}}, "stable_charges_in_HSE06": [1, -1], "charge_transition_levels": [{"transition": "(+1/-1)", "above_valence_band_eV": {"HSE06": 4.56, "PBE0": 4.94, "r2SCAN": 3.98, "r2SCAN_in_the_large_cell": 3.99}, "below_conduction_band_in_HSE06_eV": 1.04}], "levels_of_metastable_charges_between": [{"transition": "(+1/0)", "above_valence_band_eV": {"HSE06": 4.7, "r2SCAN": 4.09}, "below_conduction_band_in_HSE06_eV": 0.89}, {"transition": "(0/-1)", "above_valence_band_eV": {"HSE06": 4.42, "r2SCAN": 3.87}, "below_conduction_band_in_HSE06_eV": 1.18}], "parts_alone": {"Ga_Al": {"stable_charges_in_HSE06": [0], "charge_transition_levels": []}, "O_N": {"stable_charges_in_HSE06": [1, -1], "charge_transition_levels": [{"transition": "(+1/-1)", "above_valence_band_eV": {"HSE06": 5.14, "PBE0": 5.52, "r2SCAN": 4.61, "r2SCAN_in_the_large_cell": 4.62}, "below_conduction_band_in_HSE06_eV": 0.46}], "levels_of_metastable_charges_between": [{"transition": "(+1/0)", "above_valence_band_eV": {"HSE06": 5.31, "PBE0": 5.69, "r2SCAN": 4.69, "r2SCAN_in_the_large_cell": 4.69}, "below_conduction_band_in_HSE06_eV": 0.29}, {"transition": "(0/-1)", "above_valence_band_eV": {"HSE06": 4.97, "PBE0": 5.35, "r2SCAN": 4.53, "r2SCAN_in_the_large_cell": 4.54}, "below_conduction_band_in_HSE06_eV": 0.62}]}}, "states": [{"method": "HSE06", "charge": 1, "stable_for_fermi_levels_eV": [0.0, 4.56], "net_spin_μB": 0, "structure": "One O lies on a 4-fold site of N, with 3 Al at 1.92 to 1.94 Å and 1 Ga at 2.09 Å. One Ga lies on a 4-fold site of Al, with 3 N at 1.90 to 1.91 Å and 1 O at 2.09 Å. Those two atoms are 2.09 Å apart.", "energy_eV": {"HSE06": -3429.401}, "of_which_Kumagai_Oba_correction_eV": 0.249, "nearest_atoms": ["O 0.86 -0.50 -0.33", "Ga -0.86 0.50 0.33", "N -0.75 2.27 -0.32", "N -2.34 -0.49 -0.32", "N -0.75 0.43 2.24", "Al 2.40 0.46 0.30", "Al 0.80 -2.31 0.30", "Al 0.80 -0.46 -2.28"]}, {"method": "HSE06", "charge": 0, "stable_for_fermi_levels_eV": null, "net_spin_μB": 1, "structure": "One O lies 0.55 Å from a 4-fold site of N, with 3 Al at 1.81 to 1.83 Å. One Ga lies on a 4-fold site of Al, with 3 N at 1.96 to 1.97 Å and 1 O at 2.51 Å. Those two atoms are 2.51 Å apart. Its largest moments, in μB, are 0.39 on Ga, 0.16 on O and 0.10 on N.", "energy_eV": {"HSE06": -3424.696}, "of_which_Kumagai_Oba_correction_eV": 0}, {"method": "HSE06", "charge": -1, "stable_for_fermi_levels_eV": [4.56, 5.6], "net_spin_μB": 0, "structure": "One O lies 0.92 Å from a 4-fold site of N, with 3 Al at 1.76 to 1.83 Å. One Ga lies on a 4-fold site of Al, with 3 N at 2.04 to 2.05 Å. Those two atoms are 2.72 Å apart.", "energy_eV": {"HSE06": -3420.28}, "of_which_Kumagai_Oba_correction_eV": 0.151, "nearest_atoms": ["O 1.05 -0.63 -0.59", "Ga -1.05 0.63 0.59", "Al 0.46 -0.27 -2.21", "Al 0.41 -2.00 0.42", "Al 1.88 0.63 0.43", "N -1.28 0.74 2.61", "N -1.22 2.54 -0.14", "N -2.78 -0.22 -0.13", "N 1.96 -2.99 -0.11", "N 3.54 -0.20 -0.11"], "next_state_found": {"method": "HSE06", "higher_by_eV": {"HSE06": 0.1}, "net_spin_μB": 0, "structure": "One O lies 0.98 Å from a 4-fold site of N, with 4 Al at 1.83 to 1.98 Å. One Ga lies on a 4-fold site of Al, with 3 N at 2.04 Å. Those two atoms are 2.77 Å apart."}}, {"method": "HSE06", "charge": -2, "stable_for_fermi_levels_eV": null, "net_spin_μB": 1, "structure": "One O lies 0.97 Å from a 4-fold site of N, with 3 Al at 1.75 to 1.84 Å. One Ga lies 0.32 Å from a 4-fold site of Al, with 3 N at 2.04 to 2.17 Å. Those two atoms are 2.67 Å apart. Its largest moments, in μB, are 0.21 on Ga, 0.14 on Al and 0.13 on Al.", "energy_eV": {"HSE06": -3414.068}, "of_which_Kumagai_Oba_correction_eV": 0.69}], "search": {"charges_tried": [-3, -2, -1, 0, 1, 2, 3], "r2SCAN_relaxations_in_the_small_cell": 325, "r2SCAN_relaxations_in_the_main_cell": 35, "HSE06_relaxations": 12}, "host_crystal": {"lattice": "relaxed in r²SCAN", "primitive_cell_Å": ["3.1066 0.0000 0.0000", "-1.5533 2.6904 0.0000", "0.0000 0.0000 4.9785"], "atoms_Å": ["Al 0.0000 1.7936 0.0010", "Al 1.5533 0.8968 2.4902", "N 0.0000 1.7936 1.9008", "N 1.5533 0.8968 4.3900"], "static_permittivity_in_r2SCAN_xx_yy_zz": [7.7, 7.7, 9.1], "supercells": {"small": {"atoms": 72, "nearest_image_Å": 9.6}, "main": {"atoms": 160, "nearest_image_Å": 12.4, "matrix": [[-4, 0, 0], [1, -2, 2], [2, 5, 0]], "k_point": [0.188, 0.145, 0.25]}, "large": {"atoms": 320, "nearest_image_Å": 15.9}}}, "run_times": ["search of many r²SCAN relaxations, four at a time, in the small cell, 10 runs (72 atoms): 376 to 1,033 s each on 16 vCPUs (AMD EPYC, Intel Xeon).", "r²SCAN relaxation, in the main cell, 41 runs: 26 to 125 s each on 8 vCPUs (AMD EPYC, Intel Xeon).", "HSE06 band edges, in the primitive cell (4 atoms): 8 s on 32 vCPUs (AMD EPYC).", "r²SCAN band edges, in the primitive cell, 2 runs (4 atoms): 6 to 10 s each on 32 vCPUs (AMD EPYC).", "HSE06 relaxation, in the main cell, 13 runs: 5 to 9 s each on one H100.", "r²SCAN relaxation, in the large cell: 29 s on 32 vCPUs (AMD EPYC).", "r²SCAN relaxation, in the large cell, 2 runs: 4 to 5 s each on one H100.", "PBE0 relaxation, in the main cell, 3 runs: 4 to 5 s each on one H100.", "PBE0 band edges, in the primitive cell (4 atoms): 9 s on 32 vCPUs (AMD EPYC)."]}